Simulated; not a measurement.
{"formula": "HfPd6Cu", "space_group": "P4/mmm", "property": "orbital make-up of the electronic states", "method": {"name": "r²SCAN, with Löwdin's projections of the states", "program": "our DFT code", "known_error": "In our tests on 61 crystals, our DFT code and VASP agreed within 0.05 eV on a centre and 1 point on a share nine times in ten, but another choice of orbitals often changes a share by 10 to 60% of itself, and typically moves a centre by 0.1 eV, or by 0.3 for an early metal's d and 0.7 for a metal's p."}, "notes": ["Our DFT code projects the states on free atoms' orbitals, made orthogonal by Löwdin's method, and our own script averages over energy, so counts and shares are approximate.", "A shell's centre is the mean energy of the middle 80% of its filled states, over all its element's atoms, and its marks are the means around their 10% and 90% points. Its count includes its share of the bonds, so a formally empty shell has one too.", "Energies are from the Fermi level, and states are counted down to −12 eV, or −17 for Hf 5d. A shell may have gaps between its marks, so its centre is a mean and needn't be a level. Weight in a distant band can pull a mark far out, and the centre too.", "Densities of states are of both spins, and are converged to about 5%, except beside narrow peaks and in dips. Those at the Fermi level are averaged over about 0.1 eV, so beside a steep edge they take in its tail.", "The rest of the states lies in shells that aren't named, such as most elements' outer s, or in no orbital, as between the atoms. Most metals' empty p shells aren't projected on, so their neighbours' counts and shares take in part of that weight.", "These states are calculated without spin–orbit coupling, which would split Hf 5d."], "values": {"filled_shells": {"Hf 5d": {"electrons_per_atom": 2.7, "centre_eV": -3.15, "lower_mark_eV": -5.0, "upper_mark_eV": -0.8}, "Pd 4d": {"electrons_per_atom": 9.3, "centre_eV": -2.78, "lower_mark_eV": -4.7, "upper_mark_eV": -0.8}, "Cu 3d": {"electrons_per_atom": 9.8, "centre_eV": -2.02, "lower_mark_eV": -3.6, "upper_mark_eV": -1.0}}, "states_at_the_fermi_level_per_eV_per_atom": 0.67, "mean_states_per_eV_per_atom_in_ranges_from_the_fermi_level": {"−1.5 to 0 eV": 1.42, "−0.3 to 0 eV": 0.93, "0 to 0.3 eV": 0.5, "0 to 1.5 eV": 0.24}, "shares_at_the_fermi_level_percent": {"Pd 4d": 75, "Hf 5d": 6, "Cu 3d": 5, "the rest": 15}, "states_at_the_fermi_level_per_eV_per_atom_of_its_element": {"Hf 5d": 0.33, "Pd 4d": 0.67, "Cu 3d": 0.24}}, "structure": {"cell": {"a": 5.553, "c": 3.903}, "sites": [["Hf", "1a", 0, 0, 0], ["Pd", "2f", 0, 0.5, 0], ["Pd", "4k", 0.2535, 0.2535, 0.5], ["Cu", "1c", 0.5, 0.5, 0]], "relaxed_in": "r²SCAN", "starting_structure": "a calculated one from the Alexandria database"}, "ground_state": {"method": "r²SCAN", "program": "our DFT code", "energy_above_hull_meV_per_atom": 26, "magnetic_order": "none"}, "notes_on_the_results": {"notes": ["Within 1.5 eV of the Fermi level the density of states, per eV and atom and averaged over about 0.1 eV, is highest (2.01) at the lower end of that range. Within 1.5 eV of the Fermi level it is lowest (0.12) at +1.45 eV."]}, "run_times": {"this_property": ["Our DFT code, r²SCAN single point with density of states (8 atoms, 441 k-points, 2,448-point k-mesh for the density of states): 16 s on 16 vCPUs (AMD EPYC)."]}}